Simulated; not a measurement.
{"formula": "MgAl2O4", "space_group": "Fd-3m", "property": "a dopant's or impurity's charge states, levels and formation energy", "of": {"defect": "As on Mg's site"}, "series": ["Guests on Mg's site in MgAl2O4 (Fd-3m)", "As on Mg's site in different crystals"], "results": {"r²SCAN": {"method": {"name": "r²SCAN supercell at one k-point, searched from several starting structures in PBEsol, corrected for its size, and set against HSE06's band edges, with the energies of the states that are stable or nearly so from a larger supercell of 182 atoms", "program": "VASP 6.6.1 for the supercells and the alignment of the band edges, and our DFT code for the host's permittivities, gap in HSE06 and competing phases, with our own scripts for the search, the relaxations and the size correction", "known_error": "As it's run here, against 16 measured levels of s and p elements on a site (12 in Si or Ge), this method was 0.09 eV off on average, or 7% of the gap (34% at worst), where guessing mid-gap is 31% off. That passed our mark. It gave no value for 2 more. The tests of the method as it's run here weren't blind: the calculation, and our rules for which values count, were refined after results on those cases had been seen, though nothing was fitted to them. Formation energies were checked only for 8 interstitial 3d metals in Si, and were 0.43 eV (16%) from measured ones on average, and mostly too low.", "formation_energies": "They are VASP's, all lowered by 0.04 eV, which is our DFT code's difference from it on single points at a charge of +1, each with its own elements. That is because VASP's PAW files here are lighter. At a charge of +3 the shifted energy still lies about 0.22 eV above our DFT code's."}, "values": {"host_band_gap_in_HSE06_eV": 7.18, "stable_charges": [3, 1, 0, -1], "transition_levels": [{"charges": "+3/+1", "above_valence_band_eV": 2.8, "below_conduction_band_eV": 4.38}, {"charges": "+1/0", "above_valence_band_eV": 4.75, "below_conduction_band_eV": 2.43}, {"charges": "0/-1", "above_valence_band_eV": 5.75, "below_conduction_band_eV": 1.43}], "formation_energy_with_fermi_level_at_valence_band_top_eV": {"+3": -6.49, "+2": -3.53, "+1": -0.89, "0": 3.87, "-1": 9.62}, "formation_energy_with_fermi_level_in_mid_gap_eV": 2.71, "growth_for_these_energies": {"favours_the_defect": "most", "chemical_potentials_from_elements_at_0_K_eV": {"As": 0.0, "Mg": -4.07}, "in_equilibrium_with": ["elemental As", "solid MgAs₂O₄ (structure by analogy)", "solid Al₂O₃ from the Materials Project"]}, "unpaired_electrons": {"+3": 0, "+1": 0, "0": 1, "-1": 0}}, "bader_charges": {"method": "Bader's partition of r²SCAN's density in our DFT code, on VASP's structures and spins, in units of e. They are usually much smaller than formal charges.", "by_the_cell's_charge": {"+3": {"guest": 2.85, "atom_that_it_replaces": 1.75, "nearest_neighbours": [{"element": "O", "count": 4, "mean_charge": -1.41, "in_the_perfect_crystal": -1.73}]}, "+1": {"guest": 1.75, "atom_that_it_replaces": 1.75, "nearest_neighbours": [{"element": "O", "count": 4, "mean_charge": -1.54, "in_the_perfect_crystal": -1.73}]}, "0": {"guest": 1.18, "atom_that_it_replaces": 1.75, "nearest_neighbours": [{"element": "O", "count": 3, "mean_charge": -1.59, "in_the_perfect_crystal": -1.73}]}, "−1": {"guest": 0.57, "atom_that_it_replaces": 1.75, "nearest_neighbours": [{"element": "O", "count": 3, "mean_charge": -1.62, "in_the_perfect_crystal": -1.73}]}}}, "second_code": {"method": "Our DFT code repeated the stable states in r²SCAN as single points on VASP's structures and spins, with its own PAW files and its own energies of the elements. It then searched each for a lower electronic state, with the spin free and the atoms held. The structures, the band edges, any change in a larger supercell and any hydrogen-like estimate are taken from the first calculation, so those aren't checked.", "levels_above_valence_band": {"(+3/+1)": {"VASP_eV": 2.8, "dft_eV": 2.91, "difference_as_percent_of_the_gap": 1.5}, "(+1/0)": {"VASP_eV": 4.75, "dft_eV": 4.75, "difference_as_percent_of_the_gap": 0.0}, "(0/−1)": {"VASP_eV": 5.75, "dft_eV": 5.73, "difference_as_percent_of_the_gap": -0.3}}, "formation_energy_from_the_elements_in_mid_gap": {"VASP_eV": 6.81, "dft_eV": 6.77, "difference_as_percent": -0.6}, "search_by_charge": {"+3": "It found no state more than 0.05 eV lower.", "+1": "It found no state more than 0.05 eV lower.", "0": "It found no state more than 0.05 eV lower.", "−1": "It found no state more than 0.05 eV lower."}}, "g0w0": {"method": "Our DFT code ran G₀W₀ from r²SCAN, without spin–orbit coupling, on the host's own cell, with a k-mesh of 3×3×3, and on the defect's closed shells, with the supercell's 84 sites and one k-point. A closed shell's quasiparticle gives the level with the atoms held, and our own code corrects that for the cell's size, taking its charge as a point. VASP's energy of the relaxation that follows is added where an electron leaves, and subtracted where one arrives. A level that takes several electrons at once is the mean of its steps. These levels weren't converged in the cell's size or checked against measurements, and a d or f level can depend strongly on the functional from which G₀W₀ starts.", "host's_gap_eV": 8.76, "levels": {"(+3/+1)": {"r²SCAN's_level_as_percent_of_HSE06's_gap": 39, "G₀W₀'s_level_above_its_valence_band_eV": 3.61, "as_percent_of_its_gap": 41, "steps": [{"from_charge": 3, "to_charge": 2, "G₀W₀'s_level_with_the_atoms_held_eV": 6.07, "r²SCAN's_relaxation_energy_eV": 2.13, "change_in_a_larger_supercell_eV": -0.06}, {"from_charge": 1, "to_charge": 2, "G₀W₀'s_level_with_the_atoms_held_eV": 1.98, "r²SCAN's_relaxation_energy_eV": 1.37, "change_in_a_larger_supercell_eV": -0.01}]}, "(+1/0)": {"r²SCAN's_level_as_percent_of_HSE06's_gap": 66, "G₀W₀'s_level_above_its_valence_band_eV": 5.55, "as_percent_of_its_gap": 63, "steps": [{"from_charge": 1, "to_charge": 0, "G₀W₀'s_level_with_the_atoms_held_eV": 7.76, "r²SCAN's_relaxation_energy_eV": 2.19, "change_in_a_larger_supercell_eV": -0.03}]}, "(0/−1)": {"r²SCAN's_level_as_percent_of_HSE06's_gap": 80, "G₀W₀'s_level_above_its_valence_band_eV": 6.48, "as_percent_of_its_gap": 74, "steps": [{"from_charge": -1, "to_charge": 0, "G₀W₀'s_level_with_the_atoms_held_eV": 5.4, "r²SCAN's_relaxation_energy_eV": 1.12, "change_in_a_larger_supercell_eV": -0.04}]}}}}, "HSE06": {"method": {"name": "HSE06 supercell at one k-point, with the atoms relaxed from where r²SCAN left them after a search in PBEsol, and corrected for its size, with r²SCAN's changes of energy in a larger supercell of 182 atoms", "program": "Our DFT code, after the semilocal runs in VASP 6.6.1, with our own scripts for the search, the relaxations and the size correction", "known_error": "As it's run here, against 18 measured levels of s and p elements on a site (13 in Si or Ge), this method was 0.08 eV off on average, or 9% of the gap (36% at worst), and mostly too high, where guessing mid-gap is 32% off. That passed our mark. The tests of the method as it's run here weren't blind: the calculation, and our rules for which values count, were refined after results on those cases had been seen, though nothing was fitted to them."}, "values": {"host_band_gap_eV": 7.18, "stable_charges": [3, 1, 0, -1], "transition_levels": [{"charges": "+3/+1", "above_valence_band_eV": 2.95, "below_conduction_band_eV": 4.23}, {"charges": "+1/0", "above_valence_band_eV": 4.63, "below_conduction_band_eV": 2.55}, {"charges": "0/-1", "above_valence_band_eV": 5.58, "below_conduction_band_eV": 1.6}]}}, "DD-RSH-CAM": {"method": {"name": "DD-RSH-CAM supercell at one k-point, with the atoms relaxed from where r²SCAN left them after a search in PBEsol, and corrected for its size, with r²SCAN's changes of energy in a larger supercell of 182 atoms", "program": "Our DFT code, after the semilocal runs in VASP 6.6.1, with our own scripts for the search, the relaxations and the size correction", "known_error": "As it's run here, against 16 measured levels of s and p elements on a site (13 in Si or Ge), this method was 0.10 eV off on average, or 10% of the gap (42% at worst), and mostly too high, where guessing mid-gap is 31% off. That passed our mark. It gave no value for 2 more. The tests of the method as it's run here weren't blind: the calculation, and our rules for which values count, were refined after results on those cases had been seen, though nothing was fitted to them."}, "values": {"host_band_gap_eV": 9.23, "stable_charges": [3, 1, 0, -1], "transition_levels": [{"charges": "+3/+1", "above_valence_band_eV": 4.75, "below_conduction_band_eV": 4.49}, {"charges": "+1/0", "above_valence_band_eV": 5.83, "below_conduction_band_eV": 3.4}, {"charges": "0/-1", "above_valence_band_eV": 6.89, "below_conduction_band_eV": 2.35}]}}}, "formation_energy_from_the_elements_in_mid_gap": {"about": "The guest comes from its element at 0 K, and any atom that it replaces returns to its own, so no compound limits their chemical potentials. The Fermi level is in the middle of HSE06's gap, and each method has its own lowest charge there. The elements have r²SCAN's structures and magnetic orders in each method, but for weak moments and moves worth under 0.05 eV, and any change that r²SCAN found in a larger supercell is added in each. Unless it's noted otherwise, the r²SCAN and rev-vdW-DF2 values are VASP's, shifted by our DFT code's difference from it on single points in r²SCAN. The HSE06 value comes from the same code and supercells as its levels, with no dispersion forces. The rev-vdW-DF2 value comes from single points in VASP on r²SCAN's structures and spins, at each charge within 0.5 eV of the lowest in r²SCAN. HSE06's and rev-vdW-DF2's formation energies haven't been checked against measurements.", "r²SCAN": {"program": "VASP, shifted towards our DFT code", "charge": 1, "energy_eV": 6.77}, "HSE06": {"program": "our DFT code", "charge": 1, "energy_eV": 6.75, "by_charge_with_fermi_level_at_valence_band_top_eV": {"+3": -2.74, "+1": 3.16, "0": 7.8, "−1": 13.38}}, "rev-vdW-DF2": {"program": "VASP, shifted towards our DFT code", "charge": 1, "energy_eV": 6.11}, "agreement": {"on_the_sign": "they agree", "spread_eV": 0.66, "spread_as_percent_of_the_mean_size": 10}}, "explaining_quantities": {"about": "These are for the first supercell, and the charges that came out stable, except those whose energy is only an estimate. Each functional relaxes from the last one's structure, and stops once it's predicted to gain under 8 meV more (16 in r²SCAN, after its first step), so distances may be a few hundredths of an Å off its own minimum, or still the last one's. One k-point can split bonds that should be equal, by as much as 6% for a soft centre in a narrow gap, and so a splitting of that size doesn't show a real distortion. A guest's move off its site may be false too. Orbitals are Kohn–Sham ones at the supercell's one k-point, which misses the band edges, and count from that functional's own valence-band top with no correction for the cell's charge, so they aren't transition levels. The nearest atoms needn't all be bonded.", "host_band_edges_on_r²SCAN's_structure_with_the_mean_potentials_aligned": {"r²SCAN": {"valence_band_top_eV": 0.0, "conduction_band_bottom_eV": 6.2}, "HSE06": {"valence_band_top_eV": -0.86, "conduction_band_bottom_eV": 6.32}}, "host_static_permittivity_in_r²SCAN_principal_values": [8.0, 8.0, 8.0], "r²SCAN": {"moments_and_shares": "within VASP's atomic spheres", "nearest_atoms_of_the_replaced_atom_Å": {"O": [1.94, 1.94, 1.94, 1.94]}, "by_charge": {"+3": {"nearest_atoms_Å": {"O": [1.71, 1.71, 1.71, 1.71]}, "guest_off_its_site_Å": 0.01, "largest_move_of_a_host_atom_Å": 0.24, "the_cell's_moment_μB": 0, "highest_filled_orbital": {"eV": -0.08, "percent_on_the_guest": 0}, "lowest_empty_orbital": {"eV": 4.46, "percent_on_the_guest": 28}}, "+1": {"no_atom_moved_in_this_functional": true, "nearest_atoms_Å": {"O": [1.99, 1.99, 1.99, 1.99]}, "guest_off_its_site_Å": 0.0, "largest_move_of_a_host_atom_Å": 0.06, "the_cell's_moment_μB": 0, "highest_filled_orbital": {"eV": 1.92, "percent_on_the_guest": 22}, "lowest_empty_orbital": {"eV": 5.54, "percent_on_the_guest": 53}}, "0": {"no_atom_moved_in_this_functional": true, "nearest_atoms_Å": {"O": [1.98, 1.99, 1.99, 2.49]}, "guest_off_its_site_Å": 0.47, "largest_move_of_a_host_atom_Å": 0.15, "the_cell's_moment_μB": 1, "moment_on_the_guest_μB": 0.41, "highest_filled_orbital": {"eV": 3.52, "percent_on_the_guest": 55}, "lowest_empty_orbital": {"eV": 5.09, "percent_on_the_guest": 61}}, "-1": {"nearest_atoms_Å": {"O": [2.02, 2.02, 2.03], "Mg": [2.73]}, "guest_off_its_site_Å": 0.57, "largest_move_of_a_host_atom_Å": 0.23, "the_cell's_moment_μB": 0, "highest_filled_orbital": {"eV": 4.6, "percent_on_the_guest": 61}, "lowest_empty_orbital": {"eV": 6.97, "percent_on_the_guest": 27}}}}, "HSE06": {"moments_and_shares": "Hirshfeld's and Voronoi's, in our DFT code", "nearest_atoms_of_the_replaced_atom_Å": {"O": [1.94, 1.94, 1.94, 1.94]}, "by_charge": {"+3": {"nearest_atoms_Å": {"O": [1.7, 1.7, 1.7, 1.7]}, "guest_off_its_site_Å": 0.0, "largest_move_of_a_host_atom_Å": 0.25, "the_cell's_moment_μB": 0, "highest_filled_orbital": {"eV": -0.09, "percent_on_the_guest": 0}, "lowest_empty_orbital": {"eV": 6.0, "percent_on_the_guest": 26}}, "+1": {"nearest_atoms_Å": {"O": [1.97, 1.97, 1.98, 1.98]}, "guest_off_its_site_Å": 0.0, "largest_move_of_a_host_atom_Å": 0.05, "the_cell's_moment_μB": 0, "highest_filled_orbital": {"eV": 2.33, "percent_on_the_guest": 23}, "lowest_empty_orbital": {"eV": 6.8, "percent_on_the_guest": 45}}, "0": {"nearest_atoms_Å": {"O": [1.97, 1.97, 1.97, 2.52]}, "guest_off_its_site_Å": 0.49, "largest_move_of_a_host_atom_Å": 0.14, "the_cell's_moment_μB": 1, "moment_on_the_guest_μB": 0.6, "highest_filled_orbital": {"eV": 3.69, "percent_on_the_guest": 53}, "lowest_empty_orbital": {"eV": 6.1, "percent_on_the_guest": 54}}, "-1": {"nearest_atoms_Å": {"O": [2.01, 2.02, 2.02, 2.7]}, "guest_off_its_site_Å": 0.55, "largest_move_of_a_host_atom_Å": 0.21, "the_cell's_moment_μB": 0, "highest_filled_orbital": {"eV": 4.91, "percent_on_the_guest": 55}, "lowest_empty_orbital": {"eV": 8.04, "percent_on_the_guest": 10}}}}, "DD-RSH-CAM": {"moments_and_shares": "Hirshfeld's and Voronoi's, in our DFT code", "nearest_atoms_of_the_replaced_atom_Å": {"O": [1.95, 1.95, 1.95, 1.95]}, "by_charge": {"+3": {"nearest_atoms_Å": {"O": [1.69, 1.69, 1.69, 1.69]}, "guest_off_its_site_Å": 0.01, "largest_move_of_a_host_atom_Å": 0.27, "the_cell's_moment_μB": 0, "highest_filled_orbital": {"eV": -0.11, "percent_on_the_guest": 0}, "lowest_empty_orbital": {"eV": 8.68, "percent_on_the_guest": 23}}, "+1": {"nearest_atoms_Å": {"O": [1.98, 1.98, 1.98, 1.98]}, "guest_off_its_site_Å": 0.0, "largest_move_of_a_host_atom_Å": 0.05, "the_cell's_moment_μB": 0, "highest_filled_orbital": {"eV": 2.84, "percent_on_the_guest": 25}, "lowest_empty_orbital": {"eV": 8.95, "percent_on_the_guest": 45}}, "0": {"nearest_atoms_Å": {"O": [1.97, 1.97, 1.97, 2.57]}, "guest_off_its_site_Å": 0.49, "largest_move_of_a_host_atom_Å": 0.13, "the_cell's_moment_μB": 1, "moment_on_the_guest_μB": 0.62, "highest_filled_orbital": {"eV": 3.91, "percent_on_the_guest": 55}, "lowest_empty_orbital": {"eV": 8.2, "percent_on_the_guest": 56}}, "-1": {"nearest_atoms_Å": {"O": [2.02, 2.02, 2.02], "Mg": [2.73]}, "guest_off_its_site_Å": 0.58, "largest_move_of_a_host_atom_Å": 0.24, "the_cell's_moment_μB": 0, "highest_filled_orbital": {"eV": 5.33, "percent_on_the_guest": 57}, "lowest_empty_orbital": {"eV": 10.16, "percent_on_the_guest": 8}}}}}, "structure": {"host": {"relaxed_in": "r²SCAN", "relaxed_by": "our DFT code", "origin_choice": 2, "cell": {"a": 8.085}, "sites": [["Mg", "8a", 0.125, 0.125, 0.125], ["Al", "16d", 0.5, 0.5, 0.5], ["O", "32e", 0.2636, 0.2636, 0.2636]], "starting_structure": "a measured one from the Crystallography Open Database"}, "defect_in_r²SCAN": {"supercell_vectors_Å": [[-8.085, -4.042, 4.042], [-4.042, 4.042, 8.085], [-4.042, 8.085, -4.042]], "the_16_nearest_atoms_from_the_guest_by_charge_Å": {"+3": [["O", -0.99, 0.97, -0.99], ["O", 0.99, 0.99, 0.98], ["O", -0.98, -1.0, 0.98], ["O", 0.98, -1.0, -0.98], ["O", -3.13, 0.88, 0.89], ["O", 0.89, 0.88, -3.13], ["O", 0.88, -0.88, 3.14], ["O", 3.14, -0.88, 0.88], ["O", -3.13, -0.91, -0.89], ["O", -0.9, 3.14, 0.89], ["O", -0.89, -0.91, -3.14], ["O", 0.89, 3.14, -0.9], ["O", -0.92, 0.91, 3.16], ["O", 3.16, 0.91, -0.92], ["Al", -3.12, 0.98, -1.0], ["Al", -0.99, 0.98, -3.13]], "+1": [["O", 1.14, -1.15, -1.14], ["O", -1.15, -1.15, 1.14], ["O", 1.15, 1.15, 1.15], ["O", -1.15, 1.15, -1.15], ["O", -3.14, 0.89, 0.9], ["O", 0.89, 0.89, -3.14], ["O", 0.89, 3.14, -0.9], ["O", -0.9, 3.14, 0.89], ["O", 0.9, -0.9, 3.14], ["O", -0.9, 0.89, 3.14], ["O", 3.14, 0.9, -0.9], ["O", 3.14, -0.9, 0.9], ["O", -3.14, -0.9, -0.89], ["O", -0.89, -0.9, -3.14], ["O", 0.9, -3.15, 0.9], ["O", -0.9, -3.15, -0.9]], "0": [["O", 0.91, 1.52, 0.91], ["O", 0.91, -0.91, -1.51], ["O", -1.51, -0.91, 0.91], ["O", -1.43, 1.44, -1.43], ["Mg", 1.72, -1.72, 1.72], ["O", 0.62, -2.89, 0.62], ["O", 0.62, -0.62, 2.9], ["O", 2.9, -0.62, 0.62], ["Al", -1.3, -0.75, 2.81], ["Al", -1.3, -2.81, 0.76], ["Al", 2.81, 1.31, 0.76], ["Al", 0.76, 1.31, 2.81], ["Al", 0.76, -2.81, -1.3], ["Al", 2.81, -0.75, -1.3], ["O", -1.16, -2.86, -1.16], ["O", -1.16, 1.16, 2.86]], "-1": [["O", 0.91, -0.88, -1.58], ["O", -1.58, -0.88, 0.91], ["O", 0.87, 1.6, 0.88], ["Mg", 1.58, -1.57, 1.58], ["O", -1.57, 1.61, -1.57], ["O", 0.55, -2.88, 0.55], ["O", 2.91, -0.56, 0.57], ["O", 0.57, -0.56, 2.91], ["Al", 0.71, -2.74, -1.36], ["Al", -1.36, -2.74, 0.71], ["Al", 2.75, 1.37, 0.71], ["Al", 0.7, 1.37, 2.75], ["Al", 2.76, -0.7, -1.35], ["Al", -1.35, -0.7, 2.76], ["O", -1.22, -2.79, -1.22], ["O", 2.81, 1.23, -1.21]]}}}, "notes": {"on all the methods": ["Charges from +3 to −1 were calculated, in a supercell of 84 atoms whose images lie 9.9 Å apart. There, at one mean-value k-point, away from Γ, VASP relaxed 43 defect structures with PBEsol, and then, with r²SCAN, the best at each charge that the defect held. A relaxation stops, often at its first step in the second functional, once it is predicted to gain under 4 meV more in the first or 8 meV in the second (16 after its first step), and that gain is counted. One that runs out of steps may have up to 50 meV left. The size correction (after Kumagai and Oba) uses a static permittivity of 8.0. Of the structures in PBEsol, 20 began from random distortions, at charges of +3, +2, +1, 0 and −1. Where PBEsol left other forms near the best there, the lowest few were relaxed in r²SCAN too. Last, six in PBEsol began from the best structure of a nearby charge. That stage found no clearly lower state that is counted.", "Only the nearest neighbours are listed, so longer bonds may be left out.", "Every value leaves out spin–orbit coupling, which in r²SCAN hardly changes the host's gap.", "The host was relaxed with its symmetry kept. On a coarser k-mesh that both codes took, VASP's gap with the supercell's PAW files differs from our DFT code's in HSE06 by −0.018 eV (−0.3%), and in DD-RSH-CAM by −0.079 eV (−0.9%). The conduction-band bottom is set by our DFT code's gap, so depths below it from VASP's cells would change by as much against VASP's own.", "DD-RSH-CAM's share of exact exchange comes from the electronic permittivity in r²SCAN, and wasn't made self-consistent. Fitted to the screening in the random-phase approximation on r²SCAN's bands, its inverse range is 1.50 Å⁻¹.", "The search can still miss a lower structure. In 91 settled defects of a random sample, twelve further random starting structures at each charge that they held lowered the least energy at some Fermi level by over 0.1 eV in 11, in r²SCAN's first supercell. The median of those falls was 0.4 eV (17% of the gap), and the largest 1.9 eV. Counting unstable charges too, 27 of 424 states fell by over 0.1 eV. This record's values include no such further random structures.", "To scale any error here, 0.1 eV is 1.4% of this crystal's gap in HSE06. The tests and other runs of ours that the methods' notes cite mostly used earlier builds of the programs."], "on r²SCAN": ["Aligned by the mean electrostatic potential, HSE06's valence-band top lies 0.86 eV below r²SCAN's, and its conduction-band bottom 0.11 eV above r²SCAN's, whose gap is 6.20 eV with the supercell's settings. Unless it is said below, a deep level stays put while those edges move, so its depth changes by that edge's shift.", "With r²SCAN, VASP also relaxed the states that are stable or nearly so in a larger supercell, of 182 atoms whose images lie 12.8 Å apart, and corrected them likewise. That changed their energies by +0.09 eV at +3, +0.04 eV at +2, +0.02 eV at +1, −0.01 eV at 0 and −0.05 eV at −1. The results include those changes, while the structures and the relaxation that follows a capture are the first cell's. Any other charge takes the change of the nearest one that was repeated. Counting from the valence-band top, the first cell alone gave (+3/+1) at 2.84 eV; (+1/0) at 4.78 eV; (0/−1) at 5.80 eV.", "The level (+3/+1) takes more than one electron at once (negative U), and there the charge +2 lies 0.16 eV higher.", "At a charge of +3, it has 4 O at 1.71 Å, where Mg had 4 O at 1.94 Å. At a charge of +1, it has 4 O at 1.99 Å, where Mg had 4 O at 1.94 Å. At a charge of 0, with one unpaired electron and 63% of the atoms' spin on one As, it has 3 O at 1.98 Å, where Mg had 4 O at 1.94 Å (of which 1 O is now 2.49 Å away), and lies 0.5 Å off the site. At a charge of −1, it has 3 O at 2.03 Å, where Mg had 4 O at 1.94 Å (of which 1 O is now 2.74 Å away), and lies 0.6 Å off the site.", "Of that relaxation, 0.34 eV is the correction for the cell's size, mostly for the ions' polarisation beyond it. The motion and its forces are only those within the cell. By the forces that set off that motion, the phonons' mean energy is 89 meV, and so the Huang–Rhys factor is 24. The two states' parabolas cross 0.52 eV up, which is the classical barrier to capture without light. Any error in HSE06's gap passes into these energies. That isn't among the levels above, since the state at a charge of +2 misses being stable by 0.16 eV where it comes nearest. In that state, with one unpaired electron and 92% of the atoms' spin on one As and four O, it has 4 O at 1.88 Å, where Mg had 4 O at 1.94 Å. Stiff modes rule the phonons' mean energy, so the Huang–Rhys factor is a lower bound. In our tests of an earlier version of this method in GaN, emission peaks were 0.15 to 0.9 eV too low, or 4 to 26% of its gap.", "O₂ is taken as no richer than at 1000 K and 1 bar, and all else is at 0 K. With the Fermi level less than 2.16 eV above the valence-band top its energy is below zero, so it would form until it had pushed the Fermi level back.", "The size correction reaches 2.4 eV in the first supercell, so the energy at a charge of +3 is less sure. HSE06 often makes so wide a gap too narrow, by a few tenths of an eV or, in the widest, by over 2 eV, so levels may lie further from one edge or both than is given, and one just inside the true gap may be missed. The edges' error also passes into the formation energies of charged states, and of those with a shallow or localised carrier.", "The chemical potentials rest on energies at 0 K in r²SCAN, by our DFT code, of the elements, the host and any competing phases, each relaxed within its symmetry and searched for lower magnetic states in small cells. Those phases were picked from lists of known and predicted crystals by earlier calculations and learned potentials' estimates, so one may have been missed. Unmeasured cells that seem to be only the host with a little of the guest weren't counted.", "The potentials depend on a compound of which our lists have no measured structure. If it isn't really so stable, the defect would usually cost less."], "on HSE06": ["Our DFT code then relaxed the perfect cell and five of the defect's structures in HSE06, on the same lattice. The perfect cell's atoms hardly moved. The valence-band top and the gap of 7.18 eV are HSE06's by our DFT code for the crystal's own cell, whose atoms were relaxed likewise, but on a k-mesh and with its symmetry kept. That hardly changed the gap.", "At each structure's end our DFT code searched for a lower electronic state, with the net spin free. The atoms were held in that search, so it can miss a state that is lower only once they have moved. For the states that count it found none more than 0.03 eV lower.", "With r²SCAN, VASP also relaxed the states that are stable or nearly so in a larger supercell, of 182 atoms whose images lie 12.8 Å apart, and corrected them likewise. That changed their energies by +0.09 eV at +3, +0.04 eV at +2, +0.02 eV at +1, −0.01 eV at 0 and −0.05 eV at −1. HSE06 wasn't run in that cell, and its energies at those charges are given the same changes. Any other charge takes the change of the nearest one that was repeated.", "It takes more than one electron at once (negative U), and there the charge +2 lies 0.26 eV higher. (+1/0) lies 4.63 eV above the valence-band top and 2.55 eV below the conduction-band bottom. (0/−1) lies 5.58 eV above the valence-band top and 1.60 eV below the conduction-band bottom.", "Counting from the valence-band top, the study from r²SCAN's energies, in the same gap, has (+3/+1) at 2.80 eV; (+1/0) at 4.75 eV; (0/−1) at 5.75 eV.", "At a charge of +3, it has 4 O at 1.70 Å, where Mg had 4 O at 1.94 Å. At a charge of +1, it has 4 O at 1.98 Å, where Mg had 4 O at 1.94 Å. At a charge of 0, with one unpaired electron and 60% of the atoms' spin on one As, it has 3 O at 1.97 Å, where Mg had 4 O at 1.94 Å (of which 1 O is now 2.52 Å away), and lies 0.5 Å off the site. At a charge of −1, it has 3 O at 2.02 Å, where Mg had 4 O at 1.94 Å (of which 1 O is now 2.70 Å away), and lies 0.6 Å off the site.", "The defect's own relaxation in HSE06 gained 0.02 eV at +3, 0.03 eV at +2, 0.01 eV at +1, 0.01 eV at 0 and 0.01 eV at −1.", "The following capture's numbers are only for information, and aren't settled, since one of its two states isn't counted as stable. At a charge of +3 the defect can capture an electron from the conduction-band bottom, which frees 3.97 eV. The atoms then move, by 1.6 amu^½ Å in mass-weighted distance, and give 2.10 eV to phonons, so the emission peaks at 1.87 eV. Of that relaxation, 0.37 eV is the correction for the cell's size, mostly for the ions' polarisation beyond it. The motion and its forces are only those within the cell. By the forces that set off that motion, the phonons' mean energy is 86 meV, and so the Huang–Rhys factor is 25. That makes the band 1.00 eV wide at half its height in the cold, and 1.04 eV at 300 K. The two states' parabolas cross 0.41 eV up, which is the classical barrier to capture without light. Any error in HSE06's gap passes into these energies. This capture is at the level (+3/+2), 3.21 eV above the valence-band top and 3.97 eV below the conduction-band bottom. That isn't among the levels above, since the state at a charge of +2 misses being stable by 0.26 eV where it comes nearest. In that state, with one unpaired electron and 88% of the atoms' spin on one As and four O, it has 4 O at 1.84 to 1.87 Å, where Mg had 4 O at 1.94 Å.", "HSE06 often makes so wide a gap too narrow, by a few tenths of an eV or, in the widest, by over 2 eV, so levels may lie further from one edge or both than is given, and one just inside the true gap may be missed."], "on DD-RSH-CAM": ["Our DFT code then relaxed the perfect cell and five of the defect's structures in DD-RSH-CAM, on the same lattice. The perfect cell's atoms moved by up to 0.01 Å, which gained 0.05 eV, and the defect's structures were given the same moves beforehand. The valence-band top and the gap of 9.24 eV are DD-RSH-CAM's by our DFT code for the crystal's own cell, whose atoms were relaxed likewise, but on a k-mesh and with its symmetry kept. That narrowed the gap by 0.02 eV. DD-RSH-CAM's share of exact exchange falls from 100% at short range to 34% at long range, which is the inverse of the crystal's electronic permittivity, and is half way between at 0.3 Å.", "At each structure's end our DFT code searched for a lower electronic state, with the net spin free. The atoms were held in that search, so it can miss a state that is lower only once they have moved. For the states that count it found none more than 0.03 eV lower.", "With r²SCAN, VASP also relaxed the states that are stable or nearly so in a larger supercell, of 182 atoms whose images lie 12.8 Å apart, and corrected them likewise. That changed their energies by +0.09 eV at +3, +0.04 eV at +2, +0.02 eV at +1, −0.01 eV at 0 and −0.05 eV at −1. DD-RSH-CAM wasn't run in that cell, and its energies at those charges are given the same changes. Any other charge takes the change of the nearest one that was repeated.", "As the Fermi level rises through the gap, the defect's charge goes from +3 to +1, then 0, then −1. (+3/+1) lies 4.75 eV above the valence-band top and 4.49 eV below the conduction-band bottom. It takes more than one electron at once (negative U), and there the charge +2 lies 0.27 eV higher. (+1/0) lies 5.83 eV above the valence-band top and 3.40 eV below the conduction-band bottom. (0/−1) lies 6.89 eV above the valence-band top and 2.35 eV below the conduction-band bottom.", "Counting from the valence-band top, the study from r²SCAN's energies, in HSE06's gap of 7.2 eV, has (+3/+1) at 2.80 eV; (+1/0) at 4.75 eV; (0/−1) at 5.75 eV. That puts (+3/+1) 4.38 eV, (+1/0) 2.43 eV and (0/−1) 1.43 eV below HSE06's conduction-band bottom.", "At a charge of +3, it has 4 O at 1.69 Å, where Mg had 4 O at 1.95 Å. At a charge of +1, it has 4 O at 1.98 Å, where Mg had 4 O at 1.95 Å. At a charge of 0, with one unpaired electron and 63% of the atoms' spin on one As, it has 3 O at 1.97 Å, where Mg had 4 O at 1.95 Å (of which 1 O is now 2.57 Å away), and lies 0.5 Å off the site. At a charge of −1, it has 3 O at 2.02 Å, where Mg had 4 O at 1.95 Å (of which 1 O is now 2.77 Å away), and lies 0.6 Å off the site.", "The defect's own relaxation in DD-RSH-CAM gained 0.10 eV at +3, 0.20 eV at +2, 0.02 eV at +1, 0.04 eV at 0 and 0.01 eV at −1.", "The following capture's numbers are only for information, and aren't settled, since one of its two states isn't counted as stable. At a charge of +2 the defect can capture an electron from the conduction-band bottom, which frees 4.76 eV. The atoms then move, by 2.2 amu^½ Å in mass-weighted distance, and give 1.62 eV to phonons, so the emission peaks at 3.14 eV. Of that relaxation, 0.41 eV is the correction for the cell's size, mostly for the ions' polarisation beyond it. The motion and its forces are only those within the cell. By the forces that set off that motion, the phonons' mean energy is 94 meV, and so the Huang–Rhys factor is 17. That makes the band 0.92 eV wide at half its height in the cold, and 0.95 eV at 300 K. The two states' parabolas cross 1.5 eV up, which is the classical barrier to capture without light. Any error in DD-RSH-CAM's gap passes into these energies. This capture is at the level (+2/+1), 4.48 eV above the valence-band top and 4.76 eV below the conduction-band bottom. That isn't among the levels above, since the state at a charge of +2 misses being stable by 0.27 eV where it comes nearest. In that state, with one unpaired electron and 70% of the atoms' spin on two O and one As, it has 4 O at 1.76 to 2.02 Å, where Mg had 4 O at 1.95 Å.", "In our tests on oxides of Zn, Cd or main-group metals, DD-RSH-CAM's gap was usually wider than the measured one, in nine of them by 0.7 eV on average. So this gap may be too wide, and levels may lie nearer one edge or both than is given."]}, "run_times": ["HSE06 single point, with a search for lower states, in our DFT code, 2 runs (84 atoms): 163 to 295 s each on 8 vCPUs (AMD EPYC, Intel Xeon).", "HSE06 relaxation, with a search for lower states, in our DFT code, 6 runs (84 atoms): 75 to 821 s each on 8 vCPUs (AMD EPYC, Intel Xeon).", "HSE06 band edges of the host in our DFT code (14 atoms): 12 s on 16 vCPUs (AMD EPYC).", "HSE06 relaxation of the host's own cell in our DFT code (14 atoms): 20 s on 8 vCPUs (AMD EPYC).", "HSE06 band edges of the host in our DFT code (14 atoms): 80 s on 8 vCPUs (Intel Xeon).", "DD-RSH-CAM single point, with a search for lower states, in our DFT code, 2 runs (84 atoms): 190 to 335 s each on 8 vCPUs (AMD EPYC, Intel Xeon).", "DD-RSH-CAM relaxation, with a search for lower states, in our DFT code, 6 runs (84 atoms): 305 to 1,744 s each on 8 vCPUs (AMD EPYC, Intel Xeon).", "DD-RSH-CAM band edges of the host in our DFT code (14 atoms): 18 s on 16 vCPUs (AMD EPYC).", "DD-RSH-CAM relaxation of the host's own cell in our DFT code (14 atoms): 108 s on 8 vCPUs (Intel Xeon).", "DD-RSH-CAM band edges of the host in our DFT code (14 atoms): 52 s on 8 vCPUs (AMD EPYC).", "HSE06 single point of a reference in our DFT code, 2 runs (2 atoms): 24 to 57 s each on 8 vCPUs (AMD EPYC).", "r²SCAN single point, with a search for lower states, in our DFT code, 5 runs (84 atoms): 34 to 86 s each on 8 vCPUs (AMD EPYC, Intel Xeon).", "r²SCAN single point of a reference in our DFT code, 2 runs (2 atoms): 4 to 6 s each on 8 vCPUs (AMD EPYC).", "G₀W₀ of the host in our DFT code (14 atoms): 7 s on 16 vCPUs (AMD EPYC).", "G₀W₀ of a doped supercell in our DFT code, 3 runs (84 atoms): 253 to 267 s each on 16 vCPUs (Intel Xeon)."]}